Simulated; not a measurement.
{"material": "amorphous SiO₂/largely crystalline HfO₂ with an oxide layer of 50% Dy and 50% Li", "family": "dipole layers between amorphous silica and largely crystalline hafnia", "design": {"dopant": "Li", "codopant": "Dy", "share": 50}, "added_cations_1e14_per_cm2": {"Dy": 3.63, "Li": 3.63}, "method": "Learned potentials made this structure. NEP89 quenched the two films, and PET-MAD relaxed them, and then, with every mass set to 25 u, melted the middle of the stack at 5000 K, held it at 3200 K for 4.5 ps, cooled it to 1400 K in 9 ps and then to 100 K, and relaxed it. r²SCAN in our DFT code at 500 eV (PAW, Γ point, dipole correction) then relaxed it for up to 12 steps, towards 0.12 eV/Å. Atoms tagged 0 stayed where the potentials put them, and those tagged 2 moved as one body. The undoped stacks' and crystalline oxides' values were calculated beforehand in our DFT code, with the same PAW files. A threshold shift is the vacuum step of a blank, which is the same stack with a layer of HfO₂, less this stack's. The learned potential is poor for open 4f shells, so it melted Y in place of Dy, and only the DFT relaxation tells the two apart. There Dy is trivalent, with its 4f electrons held in the core, so their levels are left out of the gap.", "check_against_measurements": "This method missed its check: for six elements, differences between mean shifts were 0.32 V off, where 0.25 was allowed and predicting no change gives 0.44. That supports a large change's direction, and not its size. The other quantities are unchecked. Measured with Dy alone, in other stacks: about −0.25 V from a 1 nm cap, of which an unknown share reached the interface (Van Elshocht et al., Journal of Vacuum Science and Technology B 27, 209, 2009). No measured shift was compared for Li.", "limits": "There is no silicon channel, gate metal or fixed charge, and the layer was put at the interface by hand. The potentials have no explicit long-range electrostatics. PET-MAD's energies favour large dipoles more than r²SCAN's do, so it probably exaggerates differences between layers. The slab's free faces can set its gap. The melt's height is fixed by an assumed volume for each oxide, which the added thickness mostly repeats.", "note": "This is one small glass. Its step scatters from glass to glass by 0.6 to 1.2 V, depending on the layer, so only the mean of many is a prediction. A state's shares are as our DFT code divides it among the atoms, and another division would give other shares.", "caution": "Some of these results are doubtful; see the notes after them.", "zero_of_the_shifts": "The blank only adds HfO₂ to HfO₂, which should shift nothing, yet its vacuum step lies 0.26 ± 0.05 V from that of the stack with no layer, for an unknown cause. So the zero of these shifts is unsure by about that much, and those from the blank were mostly more negative than the measured ones.", "threshold_shift_of_all_cells_V": {"mean": -0.614, "standard_error": 0.071, "cells": 128, "mean_from_the_stack_with_no_layer": -0.349}, "r2SCAN": {"vacuum_step_hafnia_less_silica_eV": -0.871, "slab_gap_eV": 3.775, "highest_filled_state_shares": {"O": 0.94, "Si": 0.06, "Hf": 0.0, "Li": 0.0, "Dy": 0.0}, "lowest_empty_state_shares": {"O": 0.59, "Si": 0.13, "Hf": 0.08, "Li": 0.06, "Dy": 0.13}, "threshold_shift_V": 0.075, "largest_force_left_eV_per_angstrom": 0.097, "dopants": {"Dy": {"effective_coordination_number": 5.65, "oxygen_bond_angstrom": 2.268, "share_of_its_oxygens_on_Si": 0.25, "share_of_its_oxygens_on_Hf": 0.9}, "Li": {"effective_coordination_number": 2.52, "oxygen_bond_angstrom": 1.957, "share_of_its_oxygens_on_Si": 0.89, "share_of_its_oxygens_on_Hf": 0.33}}, "Si_O_Si_bridges": 42, "oxygens_on_one_Si": 12, "O_O_bonds": 0}, "structure_from_the_learned_potentials": {"cell_angstrom": [10.5, 10.5, 28.0], "elements": "O Si O O Si O O O Si O O O Si Si O O Si O O Si Si Si O O O O O O O Si Si O O Si O Si Si O Si O O O O O O O Si O O Si O Si O Si O Si O O O Si O O O Si O O Si Si O O O O O O Hf O O Hf O Hf O Hf O O Hf O O O O O O Hf O O Hf Hf O O Hf O Hf O O O O O O Hf Hf Hf O Hf O Hf Hf O Hf O O O O Hf O O O Hf Hf O O Hf O O O Hf O O Hf O O O Hf O O O Li Dy Li O O O Dy Li Dy O Li O O O O Dy", "tags": "1110100111100111100000000110110111001101000010001111101001101001000010112221222212112121221121211111221121111122211211221122122112221211122212211111111111111111", "positions_angstrom": [[0.544, 8.874, 12.0], [9.666, 9.682, 11.809], [6.011, 6.172, 8.949], [5.727, 4.44, 7.163], [4.26, 7.172, 11.868], [9.86, 3.636, 5.763], [4.069, 10.345, 7.502], [8.009, 7.545, 10.306], [0.367, 1.889, 12.83], [7.679, 2.264, 7.029], [4.792, 8.232, 12.954], [3.89, 1.062, 5.16], [5.192, 7.603, 5.948], [5.213, 1.862, 14.964], [0.853, 5.093, 9.928], [3.21, 5.787, 8.947], [1.64, 6.198, 9.114], [2.062, 2.992, 5.512], [9.553, 6.292, 5.921], [6.739, 4.906, 8.321], [4.602, 10.347, 5.957], [10.162, 10.208, 6.389], [0.714, 2.523, 7.7], [4.682, 3.587, 5.075], [3.867, 2.398, 7.418], [7.053, 6.537, 12.497], [1.897, 1.562, 12.19], [0.279, 1.008, 5.592], [8.873, 2.084, 9.335], [8.525, 8.664, 9.233], [3.622, 2.554, 5.798], [1.463, 7.72, 9.716], [4.153, 0.655, 14.643], [8.327, 7.2, 11.869], [6.201, 0.14, 6.124], [4.479, 6.776, 8.791], [1.81, 8.401, 11.132], [0.788, 1.285, 9.985], [4.22, 1.172, 8.444], [3.394, 1.412, 9.81], [7.399, 4.626, 5.187], [4.439, 8.884, 5.25], [8.222, 4.952, 7.634], [5.248, 6.187, 5.153], [5.838, 1.366, 8.892], [1.017, 6.368, 7.629], [5.783, 4.693, 5.571], [9.318, 7.638, 8.257], [9.956, 4.773, 14.379], [9.47, 4.59, 12.865], [2.556, 9.818, 10.867], [2.168, 0.869, 10.697], [8.637, 8.667, 12.556], [8.778, 4.847, 6.088], [6.692, 1.385, 15.347], [7.301, 9.563, 6.627], [8.658, 9.953, 5.848], [10.484, 3.402, 12.202], [2.595, 7.272, 11.985], [10.303, 7.266, 7.013], [5.158, 3.058, 13.802], [10.142, 0.188, 7.943], [4.367, 7.405, 7.318], [7.237, 2.198, 8.497], [7.586, 9.566, 8.23], [0.325, 8.695, 6.359], [10.347, 1.604, 8.711], [0.586, 2.57, 6.084], [9.535, 6.038, 12.063], [6.732, 8.081, 6.224], [9.255, 9.738, 10.234], [4.484, 7.582, 10.254], [8.748, 9.45, 20.91], [5.248, 6.727, 21.11], [1.749, 8.201, 22.495], [6.962, 5.262, 19.207], [3.49, 1.806, 22.919], [10.495, 0.365, 21.389], [5.241, 4.198, 20.913], [10.495, 5.614, 21.396], [8.909, 5.198, 17.292], [5.25, 8.201, 22.5], [8.89, 7.753, 17.169], [0.004, 2.838, 18.976], [6.996, 0.363, 21.396], [3.573, 8.175, 19.034], [6.994, 1.803, 22.924], [4.992, 5.31, 17.287], [10.498, 9.496, 22.862], [1.746, 6.727, 21.107], [7.027, 0.107, 19.22], [8.683, 3.85, 18.711], [1.745, 1.477, 21.103], [10.455, 8.036, 19.171], [8.742, 2.95, 22.5], [1.723, 9.199, 18.836], [3.471, 6.852, 15.479], [2.399, 3.969, 14.272], [6.276, 4.835, 13.093], [3.335, 5.403, 19.202], [1.742, 2.949, 22.496], [7.001, 9.497, 22.872], [3.506, 2.847, 18.826], [0.45, 1.998, 14.429], [3.498, 7.057, 22.919], [5.149, 8.078, 16.987], [1.924, 10.44, 17.2], [5.188, 4.071, 18.856], [7.168, 1.209, 17.308], [3.496, 6.818, 17.552], [10.494, 1.802, 22.92], [3.496, 5.614, 21.394], [8.747, 6.728, 21.108], [0.907, 3.8, 15.405], [1.672, 3.939, 18.76], [8.745, 1.48, 21.107], [10.446, 6.617, 17.717], [6.261, 5.454, 14.898], [3.5, 9.499, 22.871], [10.499, 7.055, 22.924], [8.749, 2.505, 17.145], [8.701, 9.111, 18.782], [5.253, 9.448, 20.914], [5.246, 1.476, 21.11], [5.201, 0.257, 17.324], [8.749, 8.201, 22.497], [6.995, 5.612, 21.398], [0.078, 5.345, 19.29], [0.034, 0.028, 19.238], [3.495, 0.363, 21.393], [6.986, 4.245, 22.874], [1.752, 9.448, 20.91], [8.666, 10.384, 17.198], [5.242, 2.951, 22.499], [6.946, 8.063, 18.879], [1.667, 7.706, 17.376], [3.418, 1.292, 17.507], [8.736, 4.2, 20.916], [7.0, 7.053, 22.925], [1.742, 4.198, 20.913], [5.317, 9.294, 18.775], [10.488, 4.245, 22.87], [3.491, 4.248, 22.871], [1.439, 5.117, 16.999], [3.101, 2.145, 13.624], [4.192, 4.774, 15.26], [8.233, 2.975, 10.907], [9.818, 0.709, 12.374], [4.539, 2.672, 16.272], [3.469, 0.177, 19.266], [4.382, 8.793, 14.936], [1.519, 4.86, 11.62], [10.482, 1.187, 17.42], [8.023, 3.912, 12.558], [9.872, 4.76, 8.89], [4.578, 5.608, 12.269], [6.711, 2.799, 18.561], [1.708, 2.588, 16.955], [6.936, 3.659, 9.384], [7.044, 6.512, 17.242]]}, "structure_after_r2SCAN": {"cell_angstrom": [10.5, 10.5, 28.0], "elements": "O Si O O Si O O O Si O O O Si Si O O Si O O Si Si Si O O O O O O O Si Si O O Si O Si Si O Si O O O O O O O Si O O Si O Si O Si O Si O O O Si O O O Si O O Si Si O O O O O O Hf O O Hf O Hf O Hf O O Hf O O O O O O Hf O O Hf Hf O O Hf O Hf O O O O O O Hf Hf Hf O Hf O Hf Hf O Hf O O O O Hf O O O Hf Hf O O Hf O O O Hf O O Hf O O O Hf O O O Li Dy Li O O O Dy Li Dy O Li O O O O Dy", "tags": "1110100111100111100000000110110111001101000010001111101001101001000010112221222212112121221121211111221121111122211211221122122112221211122212211111111111111111", "positions_angstrom": [[0.494, 8.887, 12.05], [9.58, 9.61, 11.802], [5.99, 6.145, 8.966], [5.727, 4.44, 7.163], [4.212, 7.272, 11.844], [9.86, 3.636, 5.763], [4.069, 10.345, 7.502], [7.791, 7.618, 10.198], [0.153, 1.888, 12.702], [7.651, 2.27, 6.978], [4.772, 8.365, 12.87], [3.89, 1.062, 5.16], [5.192, 7.603, 5.948], [4.789, 2.034, 14.592], [0.908, 5.09, 9.995], [3.206, 5.8, 8.942], [1.632, 6.194, 9.124], [2.062, 2.992, 5.512], [9.553, 6.292, 5.921], [6.739, 4.906, 8.321], [4.602, 10.347, 5.957], [10.162, 10.208, 6.389], [0.714, 2.523, 7.7], [4.682, 3.587, 5.075], [3.867, 2.398, 7.418], [6.845, 6.52, 12.33], [1.714, 1.566, 12.147], [0.279, 1.008, 5.592], [8.841, 2.044, 9.292], [8.503, 8.66, 9.199], [3.622, 2.554, 5.798], [1.402, 7.721, 9.717], [3.721, 0.865, 14.216], [8.126, 7.174, 11.715], [6.201, 0.14, 6.124], [4.479, 6.776, 8.791], [1.725, 8.434, 11.117], [0.751, 1.283, 9.973], [4.22, 1.172, 8.444], [3.371, 1.421, 9.807], [7.399, 4.626, 5.187], [4.439, 8.884, 5.25], [8.222, 4.952, 7.634], [5.248, 6.187, 5.153], [5.838, 1.362, 8.882], [1.017, 6.368, 7.629], [5.783, 4.693, 5.571], [9.318, 7.638, 8.257], [9.604, 4.875, 14.072], [9.226, 4.552, 12.556], [2.483, 9.838, 10.835], [2.124, 0.888, 10.682], [8.542, 8.568, 12.487], [8.778, 4.847, 6.088], [6.27, 1.565, 14.934], [7.301, 9.563, 6.627], [8.658, 9.953, 5.848], [10.227, 3.331, 11.975], [2.557, 7.379, 11.988], [10.303, 7.266, 7.013], [4.768, 3.194, 13.394], [10.142, 0.188, 7.943], [4.367, 7.405, 7.318], [7.234, 2.196, 8.451], [7.586, 9.566, 8.23], [0.325, 8.695, 6.359], [10.347, 1.604, 8.711], [0.586, 2.57, 6.084], [9.283, 5.959, 11.698], [6.732, 8.081, 6.224], [9.288, 9.663, 10.209], [4.467, 7.607, 10.23], [8.231, 9.653, 20.458], [4.731, 6.93, 20.657], [1.232, 8.404, 22.043], [6.452, 5.467, 18.742], [2.973, 2.008, 22.466], [9.978, 0.568, 20.936], [4.724, 4.401, 20.46], [9.978, 5.817, 20.944], [8.44, 5.397, 16.861], [4.733, 8.403, 22.047], [8.389, 7.957, 16.726], [-0.48, 3.04, 18.494], [6.479, 0.566, 20.944], [3.059, 8.373, 18.58], [6.477, 2.006, 22.472], [4.442, 5.504, 16.834], [9.981, 9.699, 22.41], [1.229, 6.93, 20.655], [6.51, 0.308, 18.767], [8.199, 4.052, 18.265], [1.228, 1.68, 20.651], [9.954, 8.232, 18.729], [8.225, 3.153, 22.048], [1.216, 9.418, 18.377], [3.02, 7.096, 15.043], [2.012, 4.202, 13.748], [6.11, 4.798, 12.946], [2.831, 5.609, 18.775], [1.226, 3.152, 22.044], [6.484, 9.7, 22.42], [3.039, 3.042, 18.43], [0.128, 2.115, 14.288], [2.981, 7.26, 22.466], [4.684, 8.233, 16.593], [1.459, 10.659, 16.74], [4.697, 4.271, 18.409], [6.688, 1.409, 16.905], [2.961, 6.997, 17.125], [9.978, 2.005, 22.468], [2.979, 5.817, 20.942], [8.23, 6.93, 20.656], [0.621, 4.013, 15.045], [1.202, 4.138, 18.356], [8.228, 1.683, 20.654], [9.949, 6.835, 17.274], [6.036, 5.425, 14.73], [2.983, 9.702, 22.418], [9.982, 7.257, 22.471], [8.239, 2.707, 16.716], [8.209, 9.312, 18.332], [4.736, 9.65, 20.462], [4.729, 1.679, 20.658], [4.696, 0.402, 16.836], [8.232, 8.404, 22.044], [6.478, 5.815, 20.945], [-0.408, 5.547, 18.835], [-0.465, 0.236, 18.758], [2.978, 0.566, 20.941], [6.469, 4.448, 22.421], [1.235, 9.651, 20.457], [8.18, 10.591, 16.758], [4.725, 3.154, 22.046], [6.46, 8.262, 18.464], [1.155, 7.937, 16.913], [2.948, 1.496, 17.097], [8.22, 4.402, 20.463], [6.483, 7.256, 22.472], [1.226, 4.401, 20.461], [4.826, 9.466, 18.34], [9.971, 4.448, 22.417], [2.974, 4.451, 22.418], [1.057, 5.355, 16.575], [2.898, 2.479, 13.233], [3.815, 5.096, 14.75], [8.044, 2.679, 10.912], [9.644, 0.656, 12.32], [4.083, 2.885, 15.842], [2.964, 0.374, 18.819], [3.968, 9.092, 14.672], [1.617, 4.892, 11.766], [9.998, 1.404, 16.92], [7.788, 3.84, 12.333], [9.791, 4.782, 9.139], [4.374, 5.698, 12.321], [6.208, 2.998, 18.142], [1.291, 2.816, 16.589], [6.926, 3.642, 9.354], [6.558, 6.685, 16.81]]}, "notes_on_the_results": {"known_limit": "Where our DFT code holds a lanthanide's 4f shell in the core, it uses pslibrary's PAW files with an added f projector. That projector was set by agreement with VASP, so a repeat in VASP isn't wholly independent. "}, "run_times": ["melt and quench of 2 cells with the learned potential PET-MAD, 64 runs (160 atoms): 2,082 to 7,195 s each on 4 vCPUs (AMD EPYC, Intel Xeon).", "r²SCAN relaxation in our DFT code, 128 runs (160 atoms): 103 to 866 s each on 16 vCPUs (AMD EPYC, Intel Xeon).", "HSE06 single point in our DFT code, 4 runs (160 atoms): 633 to 886 s each on 16 vCPUs (AMD EPYC, Intel Xeon)."]}